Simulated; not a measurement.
{"formula": "WNBr3", "space_group": "P-1", "property": "refractive index and optical absorption", "method": {"name": "r²SCAN+rVV10 by independent particles, moved to HSE06's gap, without excitons, local fields, phonons or spin–orbit coupling", "program": "dft", "known_error": "In our tests on 54 crystals with direct gaps over 1.2 eV, it missed the refractive index measured below the gap by 3% on average, while Abbe numbers were about a quarter too high, and absorption near the edge was often only half the measured."}, "notes": ["Local fields would lower the index and the absorption most for light polarised perpendicular to its layers. In our tests on four layered semiconductors, that index less the one within the layers was 0.2 to 0.6 too high, so a large birefringence may be half the real one, and a small one many times too small or of the wrong sign. If p, d or f levels of W form a band edge, spin–orbit coupling mixes them, which can brighten a weak or forbidden transition, though not one that parity forbids, and can shrink the spread between polarisations.", "The onsets share the error of HSE06's gap. We have no test on such crystals, and in our tests on other compounds of early transition metals HSE06 was usually wider than the measured gap, mostly an edge of absorption, by 0.4 to 1.0 eV.", "Coordinates of k are in the reciprocal axes of the conventional cell.", "The remaining notes are on the crystal's structure and ground state.", "The gap of a halide in r²SCAN+rVV10 is typically 25 to 35% too narrow, by our tests."], "structure": {"cell": {"a": 8.389, "b": 8.293, "c": 9.264, "alpha": 105.95, "beta": 99.29, "gamma": 111.3}, "sites": [["W", "2i", 0.0536, 0.0143, 0.2353], ["W", "2i", 0.3458, 0.1249, 0.6228], ["N", "2i", 0.1624, 0.0554, 0.6902], ["N", "2i", 0.2197, 0.066, 0.3999], ["Br", "2i", 0.0416, 0.3214, 0.8743], ["Br", "2i", 0.0523, 0.321, 0.2976], ["Br", "2i", 0.2393, 0.0779, 0.0537], ["Br", "2i", 0.3438, 0.8067, 0.5266], ["Br", "2i", 0.3909, 0.4437, 0.6638], ["Br", "2i", 0.415, 0.7727, 0.1378]], "relaxed_in": "r²SCAN+rVV10", "starting_structure": "a guess, made by putting other elements into another crystal's structure, and relaxing or resizing it with learned potentials"}, "values": {"refractive_index_at_long_wavelengths": 2.47, "electronic_permittivity": 6.09, "refractive_index_at_589_nm": 3.04, "refractive_index_at_589_nm_by_polarisation": {"at 27° from a": 2.86, "at 41° from c": 3.02, "at 4° from b": 3.22}, "birefringence_at_long_wavelengths": 0.184, "birefringence_at_589_nm": 0.362, "abbe_number": null, "onset_of_direct_absorption_at_1_per_μm_eV": 2.25, "onset_above_band_gap_eV": 0.06, "onset_of_direct_absorption_at_10_per_μm_eV": 2.4, "direct_absorption_at_589_nm_per_μm": 0, "efficiency_of_an_ideal_solar_cell_0.5_μm_thick_by_direct_absorption_percent": 17.2}, "ground_state": {"method": "r²SCAN+rVV10", "program": "dft", "energy_above_hull_meV_per_atom": 0, "magnetic_order": "none"}, "notes_on_the_results": {"notes": ["Every transition is moved up by 0.62 eV, which makes the least direct gap 2.21 eV, as in HSE06. The band gap in HSE06 is 2.18 eV, and without phonons nothing is absorbed between the two.", "The transition across r²SCAN+rVV10's least direct gap, at the zone-boundary point k = (0, 0.5, 0), is weak: its Kane energy 2|p|²/m is 0.08 eV, as a mean over polarisations. The first transition at that point whose mean Kane energy is 1 eV or more lies 2.39 eV higher.", "Some polarisation reaches 1 per μm at 2.22 eV, and at 2.30 eV all of them do, a spread of 0.09 eV. The first polarisation lies at 31° from c and the last at 6° from a, 73° apart.", "Up to 9 eV, the mean ε₂, smoothed by 0.1 eV, has peaks of 11 at 2.8 eV, 4.3 at 5.3 eV and 3.9 at 7.8 eV.", "The mean index rises by 0.9481 from 656 to 486 nm, for an Abbe number of 2.2, which doesn't count, since the crystal absorbs at or near those wavelengths.", "Sunlight (AM1.5G) offers 10.9 mA/cm² above the band gap of 2.18 eV, of which a film 500 nm thick on a mirror, with no reflection at its front, absorbs 9.9. With only the radiative loss of a perfect absorber with that gap, a film's efficiency would be 17.2%.", "Spin–orbit coupling, which is left out, narrows the band gap by 0.08 eV, but hardly changes the least direct one."]}, "run_times": {"this_property": ["HSE06 single point with band energies (20 atoms, 3×3×3 k-mesh, bands at 9 k-points): 43 s on 32 vCPUs (Intel Xeon).", "r²SCAN+rVV10 single point with independent-particle optics (20 atoms, 36 k-points, 199 bands, k·p interpolation between the k-points): 53 s on 16 vCPUs (Intel Xeon).", "r²SCAN+rVV10 single point with independent-particle optics (20 atoms, 36 k-points, 1 k-point for the optics, 57 empty bands): 40 s on 16 vCPUs (Intel Xeon).", "Together these used 48 vCPU-minutes."]}}